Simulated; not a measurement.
{"formula": "C18H12CuS12", "space_group": "P-1", "property": "electric field gradients and quadrupole couplings", "method": {"name": "r²SCAN+rVV10", "program": "dft", "known_error": "In our tests on 74 crystals, none a known magnet or with a U, 83 quadrupole couplings lay typically 10% from the measured ones, but small ones can be far off, and in four salts with nearly degenerate d orbitals Fe's Mössbauer splittings were mostly 1.6 to 3 times too large."}, "notes": ["The gradients are for atoms at rest. Vzz is the tensor's principal value of largest size. A coupling is the size of eQVzz/h, for the isotope's tabulated quadrupole moment Q (Stone, IAEA, INDC(NDS)-0833, 2021). A site's number counts its element's sites in the structure's order.", "The gradients are those of the magnetic state, whose order, uneven filling of the orbitals or slight distortion can give a site a gradient or an asymmetry that the structure's symmetry forbids. Where it makes a site's atoms differ, the largest is given. An NQR line leaves out the hyperfine field of that order, which would split it.", "Our tests had no ²H. Where water or a CH₃, NH₃ or NH₄ group turns, a measured coupling is an average, and can be far smaller.", "The remaining notes are on the crystal's structure and ground state.", "Without a U, r²SCAN+rVV10 can turn an insulating salt or complex with moments into a metal.", "r²SCAN+rVV10 can give a metal moments that are too large, or that the real one lacks, and can choose the wrong order."], "caution": "Some of these results are doubtful; see the notes after them.", "values": {"sites": {"Cu": {"Vzz_1e21_V_per_m2": 2.39, "asymmetry": 0.76, "Vzz_axis": "at 42° to its shortest bond (to S)", "isotope": "63Cu", "quadrupole_coupling_size_MHz": 12.7, "highest_NQR_line_MHz": 6.93}, "C1": {"Vzz_1e21_V_per_m2": 1.29, "asymmetry": 0.83}, "C2": {"Vzz_1e21_V_per_m2": 1.41, "asymmetry": 0.49}, "C3": {"Vzz_1e21_V_per_m2": 1.49, "asymmetry": 0.82}, "C4": {"Vzz_1e21_V_per_m2": -2.18, "asymmetry": 0.29}, "C5": {"Vzz_1e21_V_per_m2": -1.31, "asymmetry": 0.95}, "C6": {"Vzz_1e21_V_per_m2": 1.84, "asymmetry": 0.11}, "C7": {"Vzz_1e21_V_per_m2": 2.03, "asymmetry": 0.15}, "C8": {"Vzz_1e21_V_per_m2": 1.45, "asymmetry": 0.53}, "C9": {"Vzz_1e21_V_per_m2": -2.25, "asymmetry": 0.22}, "H1": {"Vzz_1e21_V_per_m2": 2.65, "asymmetry": 0.02, "isotope": "2H", "quadrupole_coupling_size_MHz": 0.183, "highest_NQR_line_MHz": 0.138}, "H2": {"Vzz_1e21_V_per_m2": 2.66, "asymmetry": 0.03, "isotope": "2H", "quadrupole_coupling_size_MHz": 0.184, "highest_NQR_line_MHz": 0.139}, "H3": {"Vzz_1e21_V_per_m2": 2.74, "asymmetry": 0.03, "isotope": "2H", "quadrupole_coupling_size_MHz": 0.189, "highest_NQR_line_MHz": 0.143}, "H4": {"Vzz_1e21_V_per_m2": 2.75, "asymmetry": 0.03, "isotope": "2H", "quadrupole_coupling_size_MHz": 0.19, "highest_NQR_line_MHz": 0.144}, "H5": {"Vzz_1e21_V_per_m2": 2.68, "asymmetry": 0.02, "isotope": "2H", "quadrupole_coupling_size_MHz": 0.185, "highest_NQR_line_MHz": 0.14}, "H6": {"Vzz_1e21_V_per_m2": 2.65, "asymmetry": 0.02, "isotope": "2H", "quadrupole_coupling_size_MHz": 0.183, "highest_NQR_line_MHz": 0.139}, "S1": {"Vzz_1e21_V_per_m2": 18.1, "asymmetry": 0.81, "isotope": "33S", "quadrupole_coupling_size_MHz": 30.3, "highest_NQR_line_MHz": 16.7}, "S2": {"Vzz_1e21_V_per_m2": 18.3, "asymmetry": 0.19, "isotope": "33S", "quadrupole_coupling_size_MHz": 30.7, "highest_NQR_line_MHz": 15.4}, "S3": {"Vzz_1e21_V_per_m2": 18.8, "asymmetry": 0.87, "isotope": "33S", "quadrupole_coupling_size_MHz": 31.5, "highest_NQR_line_MHz": 17.6}, "S4": {"Vzz_1e21_V_per_m2": 18.4, "asymmetry": 0.85, "isotope": "33S", "quadrupole_coupling_size_MHz": 30.9, "highest_NQR_line_MHz": 17.2}, "S5": {"Vzz_1e21_V_per_m2": 18.7, "asymmetry": 0.16, "isotope": "33S", "quadrupole_coupling_size_MHz": 31.3, "highest_NQR_line_MHz": 15.7}, "S6": {"Vzz_1e21_V_per_m2": 18.5, "asymmetry": 0.87, "isotope": "33S", "quadrupole_coupling_size_MHz": 31.1, "highest_NQR_line_MHz": 17.4}}}, "structure": {"cell": {"a": 6.394, "b": 7.232, "c": 12.006, "alpha": 89.85, "beta": 96.87, "gamma": 103.83}, "sites": [["Cu", "1a", 0, 0, 0], ["C", "2i", 0.1039, 0.1145, 0.2529], ["C", "2i", 0.1051, 0.5824, 0.1819], ["C", "2i", 0.2317, 0.5413, 0.0855], ["C", "2i", 0.2792, 0.6315, 0.2789], ["C", "2i", 0.3057, 0.1119, 0.223], ["C", "2i", 0.3707, 0.2151, 0.4329], ["C", "2i", 0.462, 0.2745, 0.5403], ["C", "2i", 0.4757, 0.5766, 0.1321], ["C", "2i", 0.477, 0.6301, 0.2517], ["H", "2i", 0.0236, 0.5417, 0.8019], ["H", "2i", 0.0286, 0.7013, 0.1633], ["H", "2i", 0.1699, 0.3939, 0.0551], ["H", "2i", 0.2111, 0.6338, 0.0152], ["H", "2i", 0.4226, 0.3089, 0.9111], ["H", "2i", 0.4623, 0.5511, 0.8761], ["S", "2i", 0.095, 0.1758, 0.3913], ["S", "2i", 0.1298, 0.9397, 0.839], ["S", "2i", 0.2609, 0.6892, 0.4165], ["S", "2i", 0.3068, 0.3126, 0.6437], ["S", "2i", 0.3435, 0.0533, 0.0905], ["S", "2i", 0.4779, 0.8279, 0.6704]], "relaxed_in": "r²SCAN+rVV10", "starting_structure": "a measured one from the Crystallography Open Database"}, "ground_state": {"method": "r²SCAN+rVV10", "program": "dft", "energy_above_hull_meV_per_atom": 199, "magnetic_order": "antiferromagnetic"}, "notes_on_the_results": {"notes": ["By Löwdin's projections, Cu's d orbitals hold 9.54 electrons, and dxy + dx²−y² − (dxz + dyz)/2 − dz² is +0.18, with z along the axis of Vzz. These counts move charge from anions to cations, so they compare only between sites with like neighbours, and to about 0.03 electron. A positive imbalance makes Vzz more positive, but uneven p orbitals, which aren't counted, often outweigh it.", "At C1, C2, C3, C4, C5, C6, C7, C8, C9, H1, H2, H3, H4, H5, H6, S1, S2, S3, S4, S5 and S6, a coarser mesh of k-points may change the gradient by up to a quarter, or by 0.04 × 10²¹ V/m² where it is small.", "Where the asymmetry is near 1, Vzz's sign and axis say little.", "The remaining notes are on the crystal's structure and ground state.", "The ground state's Fermi level lies about 0.6 eV below a gap of about 1.2 eV, with 6 holes between them for every 86 atoms."]}, "run_times": {"this_property": ["r²SCAN+rVV10 single point with electric field gradients, 2 runs (86 atoms, spin-polarised): 2.7 min (60 k-points) and 5.9 min (112 k-points) on 16 vCPUs (AMD EPYC).", "r²SCAN+rVV10 single point (86 atoms, 96 k-points, spin-polarised): 10 min on 16 vCPUs (AMD EPYC).", "Together these used 5.1 vCPU-hours."]}}